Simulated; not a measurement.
{"material": "amorphous SiO₂/largely crystalline HfO₂ with an oxide layer of 50% Dy and 50% Sm", "family": "dipole layers between amorphous silica and largely crystalline hafnia", "design": {"dopant": "Dy", "codopant": "Sm", "share": 50}, "added_cations_1e14_per_cm2": {"Dy": 3.63, "Sm": 3.63}, "method": "Learned potentials made this structure. NEP89 quenched the two films, and PET-MAD relaxed them, and then, with every mass set to 25 u, melted the middle of the stack at 5000 K, held it at 3200 K for 4.5 ps, cooled it to 1400 K in 9 ps and then to 100 K, and relaxed it. r²SCAN in our DFT code at 500 eV (PAW, Γ point, dipole correction) then relaxed it for up to 12 steps, towards 0.12 eV/Å. Atoms tagged 0 stayed where the potentials put them, and those tagged 2 moved as one body. The undoped stacks' and crystalline oxides' values were calculated beforehand in our DFT code, with the same PAW files. A threshold shift is the vacuum step of a blank, which is the same stack with a layer of HfO₂, less this stack's. The learned potential is poor for open 4f shells, so it melted Y in place of Dy, and only the DFT relaxation tells the two apart. There Dy is trivalent, with its 4f electrons held in the core, so their levels are left out of the gap. The learned potential is poor for open 4f shells, so it melted Y in place of Sm, and only the DFT relaxation tells the two apart. There Sm is trivalent, with its 4f electrons held in the core, so their levels are left out of the gap.", "check_against_measurements": "This method missed its check: for six elements, differences between mean shifts were 0.32 V off, where 0.25 was allowed and predicting no change gives 0.44. That supports a large change's direction, and not its size. The other quantities are unchecked. Measured with Dy alone, in other stacks: about −0.25 V from a 1 nm cap, of which an unknown share reached the interface (Van Elshocht et al., Journal of Vacuum Science and Technology B 27, 209, 2009). No measured shift was compared for Sm.", "limits": "There is no silicon channel, gate metal or fixed charge, and the layer was put at the interface by hand. The potentials have no explicit long-range electrostatics. PET-MAD's energies favour large dipoles more than r²SCAN's do, so it probably exaggerates differences between layers. The slab's free faces can set its gap. The melt's height is fixed by an assumed volume for each oxide, which the added thickness mostly repeats.", "note": "This is one small glass. Its step scatters from glass to glass by 0.6 to 1.2 V, depending on the layer, so only the mean of many is a prediction. A state's shares are as our DFT code divides it among the atoms, and another division would give other shares.", "caution": "Some of these results are doubtful; see the notes after them.", "zero_of_the_shifts": "The blank only adds HfO₂ to HfO₂, which should shift nothing, yet its vacuum step lies 0.26 ± 0.05 V from that of the stack with no layer, for an unknown cause. So the zero of these shifts is unsure by about that much, and those from the blank were mostly more negative than the measured ones.", "threshold_shift_of_all_cells_V": {"mean": -0.524, "standard_error": 0.077, "cells": 128, "mean_from_the_stack_with_no_layer": -0.259}, "r2SCAN": {"vacuum_step_hafnia_less_silica_eV": 0.373, "slab_gap_eV": 3.708, "highest_filled_state_shares": {"Si": 0.0, "O": 0.95, "Hf": 0.04, "Dy": 0.0, "Sm": 0.0}, "lowest_empty_state_shares": {"Si": 0.21, "O": 0.67, "Hf": 0.0, "Dy": 0.12, "Sm": 0.0}, "threshold_shift_V": -2.205, "largest_force_left_eV_per_angstrom": 0.073, "dopants": {"Dy": {"effective_coordination_number": 5.01, "oxygen_bond_angstrom": 2.244, "share_of_its_oxygens_on_Si": 0.45, "share_of_its_oxygens_on_Hf": 0.7}, "Sm": {"effective_coordination_number": 5.72, "oxygen_bond_angstrom": 2.312, "share_of_its_oxygens_on_Si": 0.41, "share_of_its_oxygens_on_Hf": 0.64}}, "Si_O_Si_bridges": 41, "oxygens_on_one_Si": 14, "O_O_bonds": 0}, "structure_from_the_learned_potentials": {"cell_angstrom": [10.5, 10.5, 29.0], "elements": "Si O O O O Si O Si O O O O O O O O Si O O O O Si Si O Si Si Si Si O O O O O O O O O Si O O O Si Si O O O Si O Si Si Si Si O O Si O O O O O O O Si Si O O Si Si O Si O O Hf O O O Hf O O Hf O Hf Hf Hf O O O Hf Hf Hf O O O O O O O O O O O Hf O Hf Hf O O O Hf Hf O Hf O Hf O O O O O Hf Hf O O O O O Hf O O O O Hf Hf O Hf O O O O O O O Hf Hf Dy Dy O O Sm Dy Sm O Sm O Sm O O O O O O Dy O O", "tags": "11111001100110100000000001110111011111111100100110011011011010110000000121211111112121121212121212212222112111111121222221222111221221112222122211111111111111111111", "positions_angstrom": [[2.655, 9.687, 10.917], [3.485, 6.903, 14.62], [6.236, 0.823, 17.976], [2.703, 8.064, 10.584], [4.016, 10.392, 10.37], [8.188, 0.898, 6.78], [1.486, 5.811, 5.131], [2.864, 3.227, 15.21], [0.313, 7.424, 11.445], [5.612, 6.841, 7.128], [10.018, 4.666, 8.391], [8.522, 3.495, 10.078], [4.542, 4.945, 13.18], [2.063, 1.444, 7.751], [6.873, 7.905, 14.534], [3.98, 1.221, 5.803], [5.26, 0.381, 6.373], [0.76, 6.857, 7.447], [5.217, 0.581, 7.974], [10.128, 4.132, 5.884], [8.543, 2.496, 7.107], [6.962, 6.324, 7.926], [1.515, 7.2, 6.041], [6.756, 0.891, 5.968], [4.861, 9.972, 9.082], [1.725, 6.835, 10.986], [9.285, 2.136, 10.596], [7.391, 0.916, 12.614], [9.312, 0.175, 5.806], [1.266, 6.362, 16.503], [8.726, 6.095, 10.687], [6.864, 2.672, 16.223], [3.102, 7.544, 6.254], [0.839, 4.502, 18.225], [2.225, 4.456, 14.298], [0.641, 0.908, 14.022], [6.286, 9.426, 9.671], [7.613, 6.474, 15.098], [1.526, 10.374, 9.978], [10.261, 1.583, 9.377], [6.607, 5.487, 9.313], [3.176, 5.656, 13.689], [1.259, 4.335, 5.845], [4.125, 8.691, 8.389], [1.59, 5.786, 9.735], [7.865, 5.227, 7.061], [2.407, 1.551, 6.121], [8.88, 8.83, 10.244], [9.216, 7.554, 11.212], [0.943, 5.465, 8.268], [9.067, 4.085, 7.14], [7.768, 9.155, 9.095], [2.566, 6.064, 12.159], [0.387, 9.993, 7.67], [7.016, 8.334, 12.947], [9.164, 6.529, 15.556], [1.448, 0.438, 5.425], [6.642, 4.534, 11.608], [3.143, 1.74, 14.555], [7.754, 7.709, 8.359], [10.167, 2.477, 11.952], [8.077, 10.421, 8.125], [7.714, 4.838, 10.48], [10.027, 1.961, 13.505], [0.643, 8.482, 5.488], [5.111, 9.277, 6.049], [0.287, 9.986, 6.047], [4.492, 8.036, 6.932], [2.027, 2.975, 5.387], [0.948, 0.635, 8.672], [1.867, 4.512, 7.348], [8.659, 1.068, 13.64], [8.374, 9.829, 22.33], [3.629, 1.284, 18.027], [4.493, 9.822, 23.816], [6.641, 6.283, 16.378], [10.07, 1.157, 19.758], [2.503, 9.838, 12.5], [0.888, 1.22, 18.071], [2.064, 6.285, 18.43], [8.088, 1.14, 11.11], [4.813, 8.12, 19.704], [0.539, 1.068, 23.427], [2.42, 10.406, 14.412], [7.259, 1.08, 22.047], [8.587, 6.206, 20.172], [8.845, 7.862, 18.23], [5.791, 1.075, 23.441], [7.327, 2.868, 18.205], [3.131, 6.314, 22.336], [3.611, 7.878, 17.98], [1.684, 9.816, 23.855], [6.219, 4.597, 18.284], [4.494, 6.317, 23.818], [3.398, 6.378, 20.184], [1.686, 6.313, 23.855], [5.966, 7.553, 12.029], [6.939, 6.329, 23.869], [1.689, 2.814, 23.854], [0.649, 6.298, 19.948], [4.544, 4.573, 21.853], [0.542, 8.066, 23.432], [4.54, 1.07, 21.855], [0.541, 4.566, 23.43], [2.145, 2.888, 18.538], [5.995, 9.796, 19.947], [4.496, 2.825, 23.81], [8.623, 2.903, 20.161], [7.331, 6.306, 18.422], [10.124, 8.104, 19.811], [4.387, 3.517, 15.647], [4.883, 0.992, 19.722], [1.771, 3.036, 16.377], [9.934, 4.556, 19.747], [9.786, 1.08, 21.843], [3.419, 2.801, 20.191], [9.791, 8.074, 21.848], [4.544, 8.065, 21.858], [9.744, 9.829, 23.801], [5.79, 4.576, 23.443], [8.377, 6.329, 22.336], [0.637, 9.92, 19.952], [7.262, 8.077, 22.05], [6.939, 2.827, 23.863], [6.936, 9.827, 23.86], [8.645, 9.834, 20.074], [4.783, 4.575, 19.726], [0.987, 8.116, 18.286], [2.013, 1.066, 22.039], [9.745, 6.324, 23.809], [6.259, 8.223, 17.995], [8.375, 2.83, 22.332], [3.13, 9.816, 22.337], [8.8, 1.325, 18.145], [7.606, 9.789, 18.317], [8.799, 9.808, 16.561], [9.788, 4.577, 21.847], [2.017, 8.064, 22.046], [7.261, 4.582, 22.052], [2.013, 4.565, 22.041], [0.709, 2.835, 20.036], [9.747, 2.825, 23.803], [5.792, 8.073, 23.445], [3.129, 2.817, 22.332], [10.087, 0.996, 16.242], [5.029, 1.366, 16.201], [6.826, 9.909, 12.748], [8.564, 7.906, 12.638], [2.193, 9.91, 18.311], [10.497, 4.691, 16.15], [6.194, 3.746, 14.213], [6.256, 1.921, 13.086], [4.845, 7.82, 16.082], [3.46, 9.817, 20.122], [10.315, 8.12, 16.436], [4.146, 9.867, 15.472], [1.257, 9.821, 15.993], [8.762, 4.558, 17.956], [3.374, 4.604, 18.281], [7.53, 5.331, 14.02], [5.926, 2.712, 19.763], [5.035, 5.894, 11.31], [5.919, 6.418, 19.883], [9.925, 3.01, 14.74]]}, "structure_after_r2SCAN": {"cell_angstrom": [10.5, 10.5, 29.0], "elements": "Si O O O O Si O Si O O O O O O O O Si O O O O Si Si O Si Si Si Si O O O O O O O O O Si O O O Si Si O O O Si O Si Si Si Si O O Si O O O O O O O Si Si O O Si Si O Si O O Hf O O O Hf O O Hf O Hf Hf Hf O O O Hf Hf Hf O O O O O O O O O O O Hf O Hf Hf O O O Hf Hf O Hf O Hf O O O O O Hf Hf O O O O O Hf O O O O Hf Hf O Hf O O O O O O O Hf Hf Dy Dy O O Sm Dy Sm O Sm O Sm O O O O O O Dy O O", "tags": "11111001100110100000000001110111011111111100100110011011011010110000000121211111112121121212121212212222112111111121222221222111221221112222122211111111111111111111", "positions_angstrom": [[2.637, 9.715, 10.904], [3.323, 7.034, 14.454], [6.107, 0.962, 17.916], [2.642, 8.113, 10.518], [4.0, 10.41, 10.35], [8.188, 0.898, 6.78], [1.486, 5.811, 5.131], [2.781, 3.348, 15.129], [0.275, 7.387, 11.405], [5.612, 6.841, 7.128], [10.018, 4.666, 8.391], [8.426, 3.5, 9.922], [4.494, 5.037, 13.143], [2.063, 1.444, 7.751], [6.819, 8.026, 14.442], [3.98, 1.221, 5.803], [5.26, 0.381, 6.373], [0.76, 6.857, 7.447], [5.217, 0.581, 7.974], [10.128, 4.132, 5.884], [8.543, 2.496, 7.107], [6.962, 6.324, 7.926], [1.515, 7.2, 6.041], [6.756, 0.891, 5.968], [4.861, 9.972, 9.082], [1.702, 6.867, 10.928], [9.234, 2.18, 10.479], [7.376, 0.931, 12.471], [9.312, 0.175, 5.806], [1.177, 6.439, 16.372], [8.668, 6.078, 10.658], [6.817, 2.742, 16.15], [3.102, 7.544, 6.254], [0.721, 4.626, 18.128], [2.143, 4.535, 14.17], [0.646, 1.154, 13.845], [6.284, 9.426, 9.656], [7.508, 6.556, 14.961], [1.502, 10.424, 9.994], [10.254, 1.618, 9.298], [6.565, 5.495, 9.28], [3.102, 5.729, 13.599], [1.259, 4.335, 5.845], [4.125, 8.691, 8.389], [1.606, 5.799, 9.696], [7.865, 5.227, 7.061], [2.407, 1.551, 6.121], [8.896, 8.822, 10.209], [9.182, 7.531, 11.178], [0.943, 5.465, 8.268], [9.067, 4.085, 7.14], [7.768, 9.157, 9.091], [2.556, 6.074, 12.044], [0.387, 9.993, 7.67], [6.972, 8.365, 12.842], [9.058, 6.531, 15.401], [1.448, 0.438, 5.425], [6.569, 4.482, 11.535], [3.12, 1.889, 14.443], [7.754, 7.709, 8.359], [10.053, 2.634, 11.826], [8.077, 10.421, 8.125], [7.649, 4.826, 10.435], [9.946, 2.105, 13.379], [0.643, 8.482, 5.488], [5.111, 9.277, 6.049], [0.287, 9.986, 6.047], [4.492, 8.036, 6.932], [2.027, 2.975, 5.387], [0.948, 0.635, 8.672], [1.867, 4.512, 7.348], [8.657, 1.085, 13.484], [8.231, 9.967, 22.208], [3.523, 1.481, 17.921], [4.35, 9.96, 23.694], [6.557, 6.341, 16.244], [9.95, 1.283, 19.643], [2.473, 9.855, 12.475], [0.726, 1.396, 17.932], [1.933, 6.405, 18.327], [8.077, 1.14, 10.964], [4.685, 8.242, 19.61], [0.396, 1.205, 23.305], [2.326, 10.587, 14.326], [7.116, 1.218, 21.925], [8.454, 6.342, 20.039], [8.698, 8.004, 18.1], [5.648, 1.213, 23.318], [7.215, 2.993, 18.166], [2.988, 6.451, 22.214], [3.473, 7.97, 17.887], [1.541, 9.953, 23.732], [6.098, 4.717, 18.188], [4.35, 6.454, 23.696], [3.26, 6.505, 20.063], [1.543, 6.45, 23.733], [5.941, 7.561, 11.923], [6.796, 6.466, 23.746], [1.546, 2.952, 23.732], [0.515, 6.432, 19.838], [4.4, 4.71, 21.731], [0.399, 8.204, 23.309], [4.397, 1.208, 21.733], [0.398, 4.703, 23.308], [2.018, 3.023, 18.438], [5.875, 9.915, 19.845], [4.354, 2.962, 23.688], [8.484, 3.039, 20.027], [7.202, 6.428, 18.327], [9.989, 8.235, 19.683], [4.284, 3.655, 15.62], [4.759, 1.121, 19.635], [1.648, 3.153, 16.252], [9.816, 4.689, 19.64], [9.643, 1.217, 21.721], [3.283, 2.943, 20.077], [9.648, 8.212, 21.726], [4.401, 8.203, 21.736], [9.601, 9.967, 23.679], [5.647, 4.713, 23.32], [8.234, 6.466, 22.214], [0.512, 10.049, 19.807], [7.119, 8.215, 21.928], [6.796, 2.964, 23.74], [6.793, 9.964, 23.738], [8.52, 9.964, 19.956], [4.646, 4.707, 19.617], [0.83, 8.212, 18.142], [1.87, 1.203, 21.917], [9.602, 6.461, 23.687], [6.132, 8.324, 17.903], [8.232, 2.967, 22.21], [2.986, 9.954, 22.215], [8.667, 1.43, 18.042], [7.47, 9.915, 18.221], [8.597, 9.971, 16.417], [9.645, 4.715, 21.725], [1.874, 8.202, 21.924], [7.118, 4.72, 21.93], [1.87, 4.702, 21.919], [0.579, 2.963, 19.938], [9.604, 2.963, 23.681], [5.649, 8.21, 23.323], [2.986, 2.955, 22.21], [9.884, 1.157, 16.131], [4.907, 1.513, 16.163], [6.809, 9.928, 12.574], [8.53, 7.926, 12.583], [2.09, 10.043, 18.12], [10.385, 4.779, 16.076], [6.189, 3.768, 14.139], [6.236, 1.927, 12.915], [4.72, 7.92, 15.973], [3.347, 9.958, 20.003], [10.162, 8.24, 16.244], [3.98, 10.037, 15.467], [1.075, 10.031, 15.821], [8.651, 4.683, 17.845], [3.252, 4.733, 18.16], [7.386, 5.513, 13.793], [5.794, 2.848, 19.685], [4.991, 5.885, 11.259], [5.788, 6.542, 19.782], [9.722, 3.135, 14.609]]}, "notes_on_the_results": {"known_limit": "Where our DFT code holds a lanthanide's 4f shell in the core, it uses pslibrary's PAW files with an added f projector. That projector was set by agreement with VASP, so a repeat in VASP isn't wholly independent. "}, "run_times": ["melt and quench of 2 cells with the learned potential PET-MAD, 64 runs (164 atoms): 3,714 to 6,602 s each on 4 vCPUs (AMD EPYC).", "r²SCAN relaxation in our DFT code, 128 runs (164 atoms): 125 to 1,239 s each on 16 vCPUs (AMD EPYC, Intel Xeon).", "HSE06 single point in our DFT code, 4 runs (164 atoms): 522 to 854 s each on 16 vCPUs (AMD EPYC, Intel Xeon)."]}